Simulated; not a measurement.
{"formula": "LaIn5", "space_group": "Immm", "property": "relaxed structure and formation energy", "method": {"name": "r²SCAN", "program": "dft", "known_error": "On alloys and other crystals with few anions or none in our tests, it missed measured formation enthalpies by 0.05 eV per atom and volumes by 1.5% on average. Its competing phases and elements may have used one too. Put on one zero, their energies agreed within 0.13 meV per atom in nine of ten, but about one magnetic run in fifty ended in another state."}, "notes": ["A learned potential took the relaxation's first steps, and DFT finished it. No distortion of lower symmetry was looked for, except any that an order of spins or orbitals brings, so the crystal may be unstable against one.", "The hull is built from a list of measured and predicted phases of these elements, in the same method. Most of those were relaxed by a learned potential and then loosely by DFT, which in a few left the potential's cell as it was.", "The states at the Fermi level are averaged over about 0.1 eV.", "A label such as In1 counts that element's sites, in the structure's order.", "The formation energy is relative to double hcp La and tetragonal In.", "Our list of phases has no other structure of this formula, so none was compared."], "values": {"formation_energy_eV_per_atom": -0.389, "energy_above_hull_meV_per_atom": 18, "cohesive_energy_eV_per_atom": 3.04, "band_gap_eV": 0.0, "states_at_fermi_level_per_eV_per_atom": 0.44, "unenhanced_sommerfeld_coefficient_mJ_per_K2_per_mol_of_atoms": 1.04, "density_g_per_cm3": 7.38, "volume_Å3_per_atom": 26.73, "magnetic_order": "none", "dimensions_of_bonding": 3, "is_polar": false, "nearest_neighbours_Å": {"In–In": 2.98, "La–In": 3.34}, "neighbours": {"La": "14 In (2 at 3.34, 8 at 3.43 and 4 at 3.58 Å)", "In1": "2 La at 3.34 Å and 12 In (8 at 3.39 and 4 at 3.62 Å)", "In2": "8 In at 2.98 to 3.62 Å and 3 La (2 at 3.43 and 1 at 3.58 Å)"}, "lowest_mixture_of_other_formulas": [{"formula": "LaIn6", "space_group": "P4/nbm", "share_of_atoms": 0.778, "formation_energy_eV_per_atom": -0.353, "structure_is_by_analogy": true}, {"formula": "LaIn3", "space_group": "P6_3/mmc", "share_of_atoms": 0.222, "formation_energy_eV_per_atom": -0.598, "structure_is_by_analogy": true}], "energy_above_that_mixture_meV_per_atom": 18}, "structure": {"cell": {"a": 5.023, "b": 6.678, "c": 9.562}, "sites": [["La", "2a", 0, 0, 0], ["In", "2d", 0.5, 0, 0.5], ["In", "8l", 0, 0.2436, 0.3337]], "relaxed_in": "r²SCAN", "before_relaxation": {"source": "a calculated one from the Alexandria database", "space_group": "Immm", "cell": {"a": 5.209, "b": 6.687, "c": 9.345}, "sites": [["La", "2a", 0, 0, 0], ["In", "2d", 0.5, 0, 0.5], ["In", "8l", 0, 0.2441, 0.3327]]}}, "notes_on_the_results": {"notes": ["The relaxed crystal is itself among the listed phases, one from Alexandria.", "No lower state came from starting with parallel or opposed spins."]}, "run_times": {"relaxation_and_ground_state": ["The learned potential PET-MAD, first guess at the structure, which DFT may not use (6 atoms): 15 s on 4 vCPUs (AMD EPYC).", "r²SCAN single point, 10 runs: from 4 s (6 atoms, 256 k-points, light settings) to 59 s (12 atoms, 128 k-points, spin-polarised, light settings) on 4 vCPUs, summing to 3.5 min.", "r²SCAN relaxation (6 atoms, 256 k-points, 5 steps): 16 s on 4 vCPUs (Intel Xeon 6975P-C).", "r²SCAN single point with band energies (6 atoms, 256 k-points, bands at 231 k-points): 25 s on 4 vCPUs (Intel Xeon Platinum 8259CL).", "Together these used 18 vCPU-minutes."]}}